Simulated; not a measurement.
{"formula": "TiNiIrZn", "space_group": "I-4m2", "property": "core-level shift in X-ray photoemission", "of": {"line": "Ti 2p", "reference": "titanium, in space group 194"}, "method": {"name": "r²SCAN without spin–orbit coupling, with a core electron lifted to the Fermi level on one atom in a supercell of 32 atoms, and the valence electrons relaxed (ΔSCF). Our own script subtracts the reference crystal's result", "program": "VASP 6.6.1", "known_error": "In our tests on 43 lines of metals it missed the measured shifts by 0.3 eV on average, and Pd's and Pt's in intermetallics were about 0.6 too high."}, "notes": ["A positive shift is a higher binding energy than the reference's. The initial-state part is from the level's depth in the ground state, and the screening part is positive where the hole is screened less well than in the reference. Satellites, vibrations and surfaces are left out.", "The level's depth is from the crystal's own cell, and the screening part from two runs of the supercell with the same settings, with the hole and without. There the hole's atom is a species of its own, and the others may have softer PAW files.", "The reference was calculated at its measured structure."], "structure": {"cell": {"a": 3.943, "c": 6.837}, "sites": [["Ti", "2a", 0, 0, 0], ["Ni", "2c", 0, 0.5, 0.25], ["Ir", "2d", 0, 0.5, 0.75], ["Zn", "2b", 0, 0, 0.5]], "relaxed_in": "r²SCAN", "starting_structure": "a calculated one from the Alexandria database"}, "values": {"binding_energy_from_the_fermi_level_eV": 454.31, "binding_energy_shift_eV": 0.51, "initial_state_part_eV": 0.36, "screening_part_eV": 0.15, "counted_from": "the Fermi level", "reference_counted_from": "the Fermi level"}, "ground_state": {"method": "r²SCAN", "program": "our DFT code", "energy_above_hull_meV_per_atom": 0, "magnetic_order": "none"}, "repeats": [{"of": "a core-hole calculation", "report": ["Binding energies of Ti 2p3/2 by our DFT code in r²SCAN, with a hole in the same supercell and on the same scale: Ti 454.34 eV. Their zero is corrected by VASP's finer mesh of k-points, so this doesn't check where that lies. Less VASP's initial-state estimate, they leave a mean screening shift of +0.18 eV. Whether the crystal is treated as a metal is taken from VASP.", "The second screening shift is our DFT code's whole shift less VASP's initial-state estimate, so it includes any difference between the codes' ground-state levels."], "run_times": {"this_calculation": ["Our DFT code, r²SCAN ΔSCF core-level binding energy from a ground state and a core-hole run, 2 runs: 53 s (36 atoms, 4×4×4 k-mesh) and 94 s (32 atoms, 75 k-points) on 16 vCPUs."]}}], "run_times": {"this_property": ["Its runs, timed or not, include those on its reference."]}}